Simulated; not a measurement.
{"formula": "CsCl", "space_group": "Pm-3m", "property": "the gap, split-off energies, and Rashba and valley splittings of an insulator", "method": {"name": "a study of the band edges with spin–orbit coupling, starting from the crystal as relaxed in r²SCAN+rVV10", "program": "dft", "settings": {"functional": "r2SCAN"}, "run_in": "r²SCAN with spin–orbit coupling", "as_run": ["The DFT code calculated the crystal again in r²SCAN with spin–orbit coupling, self-consistently and with no atom moved."], "in_general": "The DFT code finds the band edges self-consistently with spin–orbit coupling, on the ground state's structure. A Rashba or other linear coefficient is half the slope at which the spins' branches part, from where time reversal joins them. In r²SCAN, split-off energies lie typically 5% under the measurements in Carrier and Wei (arXiv:cond-mat/0403409). One giant Rashba splitting matches Sakano's photoemission (arXiv:1205.3005). The gaps are too narrow. The DFT code gives the levels and spins. Our own scripts take their differences and slopes, and take the crystal field out of a split-off energy by Hopfield's model."}, "notes": ["The DFT code calculated the crystal again in r²SCAN with spin–orbit coupling, self-consistently and with no atom moved.", "The crystal has an inversion, which with time reversal keeps every level twofold, so no band's spins are split."], "values": {"band_gap_with_spin–orbit_coupling_in_r²SCAN_in_eV": 5.81, "split-off_energy_of_the_valence_edge_in_r²SCAN_in_eV": 0.203, "spin_splitting_at_the_valence_edge_in_r²SCAN_in_meV": 0, "linear_coefficient_of_the_valence_edge's_spin_splitting_in_r²SCAN_in_eV_Å": 0, "share_of_Rashba's_pattern_in_the_valence_edge's_spins_in_r²SCAN_in_%": 0, "share_of_the_valence_edge's_spins_on_one_axis_in_r²SCAN_in_%": null, "overall_share_of_the_valence_edge's_spins_on_one_axis_in_r²SCAN_in_%": null, "split-off_energy_of_the_conduction_edge_in_r²SCAN_in_eV": null, "spin_splitting_at_the_conduction_edge_in_r²SCAN_in_meV": 0, "linear_coefficient_of_the_conduction_edge's_spin_splitting_in_r²SCAN_in_eV_Å": 0, "share_of_Rashba's_pattern_in_the_conduction_edge's_spins_in_r²SCAN_in_%": 0, "share_of_the_conduction_edge's_spins_on_one_axis_in_r²SCAN_in_%": null, "overall_share_of_the_conduction_edge's_spins_on_one_axis_in_r²SCAN_in_%": null, "valley_splitting_of_the_valence_edge_in_r²SCAN_in_meV": 0}, "structure": {"cell": {"a": 4.085}, "sites": [["Cs", "1a", 0, 0, 0], ["Cl", "1b", 0.5, 0.5, 0.5]], "relaxed_in": "r²SCAN+rVV10", "starting_structure": "a measured one from the Crystallography Open Database"}, "notes_on_the_results": {"notes": ["Band gap with the coupling: 5.81 eV, direct, at Γ, against 5.87 eV without it.", "Without the coupling, the valence edge at Γ is a threefold level. With it, the edge there is fourfold, counting spins, and a twofold level lies 203 meV lower, which is the split-off energy.", "Without the coupling, the conduction edge isn't a threefold level that lies clear of the other bands, so it gets no split-off energy."]}, "run_times": {"this_calculation": ["r²SCAN single point, 2 runs (2 atoms): 3 s (128 k-points) and 4 s (9×9×9 k-mesh) on 4 vCPUs (Intel Xeon).", "r²SCAN single point with band energies, 2 runs (2 atoms, 128 k-points): 1 s (bands at 2 k-points) and 2 s (bands at 48 k-points) on 4 vCPUs (Intel Xeon).", "r²SCAN+SOC single point with band energies (2 atoms, 128 k-points, with a search for the band edges over many further k-points): 7 s on 4 vCPUs (Intel Xeon).", "Together these used 68 vCPU-seconds."]}}